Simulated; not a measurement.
{"formula": "C5HF4N", "space_group": "Pnma", "property": "orbital make-up of the electronic states", "method": {"name": "r²SCAN+rVV10, with Löwdin's projections of the states", "program": "our DFT code", "known_error": "In our tests on 61 crystals, our DFT code and VASP agreed within 0.05 eV on a centre and 1 point on a share nine times in ten, but another choice of orbitals often changes a share by 10 to 60% of itself, and typically moves a centre by 0.1 eV, or by 0.3 for an early metal's d and 0.7 for a metal's p."}, "notes": ["Our DFT code projects the states on free atoms' orbitals, made orthogonal by Löwdin's method, and our own script averages over energy, so counts and shares are approximate.", "A shell's centre is the mean energy of the middle 80% of its filled states, over all its element's atoms, and its marks are the means around their 10% and 90% points. Its count includes its share of the bonds, so a formally empty shell has one too.", "Energies are from the valence-band top, and states are counted down to −12 eV. A shell may have gaps between its marks, so its centre is a mean and needn't be a level. Weight in a distant band can pull a mark far out, and the centre too.", "The shares of the highest filled and the lowest empty state are means over any states that are degenerate with them. Those within 0.3 eV can differ, since a flatter band nearby can outweigh that state.", "The rest of the states lies in shells that aren't named, such as most elements' outer s, or in no orbital, as between the atoms.", "The remaining notes are on the crystal's structure and ground state.", "In a crystal of molecules, the gap in r²SCAN+rVV10 was typically 35 to 45% narrower than by G₀W₀ in our tests."], "caution": "Some of these results are doubtful; see the notes after them.", "structure": {"cell": {"a": 6.477, "b": 7.571, "c": 9.935}, "sites": [["C", "4c", 0.2082, 0.25, 0.0119], ["C", "8d", 0.1048, 0.602, 0.3389], ["C", "8d", 0.2286, 0.5943, 0.4525], ["H", "4c", 0.1115, 0.25, 0.1005], ["N", "4c", 0.4563, 0.25, 0.7842], ["F", "8d", 0.0396, 0.0481, 0.2821], ["F", "8d", 0.215, 0.562, 1.0031]], "relaxed_in": "r²SCAN+rVV10", "starting_structure": "a measured one from the Crystallography Open Database"}, "values": {"filled_shells": {"C 2p": {"electrons_per_atom": 2.3, "centre_eV": -5.78, "lower_mark_eV": -10.6, "upper_mark_eV": -0.5}, "H 1s": {"electrons_per_atom": 0.7, "centre_eV": -6.29, "lower_mark_eV": -10.9, "upper_mark_eV": -4.1}, "N 2p": {"electrons_per_atom": 3.6, "centre_eV": -3.84, "lower_mark_eV": -10.1, "upper_mark_eV": -1.4}, "F 2p": {"electrons_per_atom": 5.3, "centre_eV": -5.81, "lower_mark_eV": -9.1, "upper_mark_eV": -3.2}}, "shares_within_0.3_eV_of_the_valence_band_top_percent": {"C 2p": 72, "F 2p": 27, "the rest": 1}, "shares_within_0.3_eV_of_the_conduction_band_bottom_percent": {"C 2p": 67, "N 2p": 24, "F 2p": 4, "the rest": 5}, "shares_of_the_highest_filled_state_percent": {"C 2p": 67, "F 2p": 31, "the rest": 2}, "shares_of_the_lowest_empty_state_percent": {"C 2p": 66, "N 2p": 25, "F 2p": 4, "the rest": 5}}, "ground_state": {"method": "r²SCAN+rVV10", "program": "our DFT code", "energy_above_hull_meV_per_atom": 287, "magnetic_order": "none"}, "notes_on_the_results": {"notes": ["What a shell has below the lowest energy that is counted, as in the 2s bands of N, O and F, is left out, so its count can be short. That limit may run through a band here, so the marks and centres of C 2p, H 1s and N 2p may depend on it.", "The remaining notes are on the crystal's structure and ground state.", "Its volume ends 7% smaller than in the measured structure from which it began. The calculation leaves out thermal and zero-point expansion."]}, "run_times": {"this_property": ["Our DFT code, r²SCAN+rVV10 single point with density of states (44 atoms, 48 k-points, 432-point k-mesh for the density of states): 45 s on 16 vCPUs (AMD EPYC)."]}}